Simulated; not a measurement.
{"formula": "La5Si3", "space_group": "I4/mcm", "property": "relaxed structure and ground state", "method": {"name": "rVV10", "program": "VASP 6.6.1", "in_general": "The crystal is relaxed with density functional theory in VASP, a plane-wave PAW code, using rVV10, a nonlocal van der Waals functional, with spin. DFT starts from a learned potential's guess (PET-MAD or PET-OMat) where that lies near the starting structure, and from the starting structure too where the guess goes far. A few collinear magnetic orders are tried wherever a moment survives, and the relaxation keeps the starting symmetry unless such an order lowers it. All this is at 0 K, for perfectly ordered crystals, without zero-point energy, spin–orbit coupling or a Hubbard U. VASP gives the energies, forces and stresses, and our own optimiser moves the atoms and the cell, with the stress corrected for the finite cutoff."}, "values": {"volume_Å3_per_atom": 28.47, "density_g_per_cm3": 5.68, "formation_energy_eV_per_atom": -0.538, "band_gap_eV": 0.0, "magnetic_order": "none"}, "structure": {"cell": {"a": 8.06, "c": 14.027}, "sites": [["La", "4c", 0, 0, 0], ["La", "16l", 0.1774, 0.6774, 0.1476], ["Si", "4a", 0, 0, 0.25], ["Si", "8h", 0.3864, 0.8864, 0]], "relaxed_in": "rVV10", "starting_structure": "a measured one from the Crystallography Open Database", "before_relaxation": {"space_group": "I4/mcm", "cell": {"a": 7.976, "c": 14.107}, "sites": [["La", "4c", 0, 0, 0], ["La", "16l", 0.1769, 0.6769, 0.1466], ["Si", "4a", 0, 0, 0.25], ["Si", "8h", 0.3865, 0.8865, 0]]}}, "measured": ["Measured at an unlisted temperature: a = 7.976 Å and c = 14.107 Å (Gout et al., Journal of Alloys and Compounds 338, 153, 2002; COD 1531377). The relaxed volume is 1.5% larger. In the measured cell, the relaxed fractional coordinates put every atom within 0.02 Å of its measured place."], "notes_on_the_results": {"notes": ["Relaxed La₅Si₃: space group I4/mcm, 16 atoms in the primitive cell, 28.47 Å³ per atom, 5.68 g/cm³", "Neighbours: La1 has 6 Si (4 at 3.25 and 2 at 3.51 Å) and 8 La at 3.62 Å. La2 has 5 Si (1 at 3.16, 2 at 3.17 and 2 at 3.30 Å) and 11 La at 3.32 to 4.20 Å. Si1 has 10 La (8 at 3.30 and 2 at 3.51 Å). Si2 has 1 Si at 2.59 Å and 8 La (2 at 3.16, 4 at 3.17 and 2 at 3.25 Å).", "Formation energy: −0.538 eV per atom, from double hcp La (space group P6_3/mmc) and Si (space group Fd-3m).", "Magnetism: no moments. No lower state came from starting with parallel or opposed spins.", "Band gap (rVV10): none, so it is a metal. The density of states at the Fermi level, averaged over about 0.1 eV, is 1.14 per eV per atom."]}, "run_times": {"this_calculation": ["VASP, rVV10 single point, 10 runs: from 56 s (16 atoms, 75 k-points, light settings) to 11 min (32 atoms, 32 k-points, spin-polarised, light settings) on 32 vCPUs, summing to 37 min.", "The learned potential PET-OMat, finite-difference Hessian to precondition DFT's relaxation (16 atoms): 8 s on 4 vCPUs (Intel Xeon).", "VASP, rVV10 relaxation (16 atoms, 75 k-points, 4 steps): 5.6 min on 32 vCPUs (Intel Xeon).", "VASP, rVV10 single point with band energies (16 atoms, 5×5×5 k-mesh, bands at 49 k-points): 5.2 min on 32 vCPUs (AMD EPYC).", "Together these used 26 vCPU-hours."]}}